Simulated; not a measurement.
{"property": "core-level binding energies and their shifts (XPS)", "surface": "bare CoSi₂(111), ending in a Si–Co–Si trilayer", "species": "C4F6 (hexafluorobutadiene), adsorbed whole. 2 of its C are each bonded to 1 Si of the surface.", "structure_from": "r²SCAN+rVV10 in our DFT code relaxed it, after a search with a learned potential. It's the lowest structure found in which the adsorbate stays whole, but the search also met a lower product of a reaction. In that functional it lies at -1.73 eV from the clean slab and the free adsorbate.", "series": ["Core levels after adsorption of the fluorocarbons on bare CoSi₂(111), ending in a Si–Co–Si trilayer, changing the carbon frame", "Core levels after adsorption of C4F6 on bare silicides and aluminides, changing the compound"], "slab": "The slab was cut from the bulk crystal, with 3 Si–Co–Si trilayers. The lowest is held at the bulk's places. Here its cell has 54 Si, 27 Co, 6 F and 4 C in all, on 1.10 nm², which makes 0.91 of the added species per nm².", "definition": "A binding energy is the energy that takes one electron out of that atom's core shell, with the other electrons relaxed and the nuclei held, as in the main line of an X-ray photoelectron spectrum (XPS). It counts from the Fermi level. For a shift from a gas, the clean face's work function is added. A shift is this line less the other, so that a positive one is a higher binding energy. Its initial-state part is the change in the depth of the shell's Kohn–Sham level without a hole, and its final-state part is the rest, which is negative where the hole is better screened. Satellites, multiplets and vibrations are left out.", "method": "Plane-wave PAW DFT in VASP 6.6.1, in r²SCAN, RPBE and PBEsol, all on that one structure, with a cutoff of 450 eV, real-space projectors, Gaussian smearing of 0.15 eV, a shifted 3×3 mesh, and the Coulomb kernel cut off across the vacuum. The PAW files are Si_GW, Co, F and C. Each energy is the difference of two self-consistent total energies, with and without the hole (ΔSCF). The hole is spherical and has no spin, and the rest of the core is frozen. The runs have no spin. The electron goes to the Fermi level. Our own classical correction, for a charge and its mirror image with the calculated dipole, takes out the repulsion of the hole's periodic images. Charges are Bader's, from critic2, and count the hole's own. They're only a rough guide to a shift, since a hole makes its atom's basin swell, and the border between two atoms of one element moves easily. So a species' gain of Bader electrons overstates what the hole draws from the slab, most of all where its atom is bonded to the surface. A bond here is a distance within about 0.4 Å of the sum of two covalent radii.", "scale": "The calculation gives only differences, so each functional is made to match one measured line of each element, which no shift depends on: C 1s at 290.84 eV in CH4 gas (as given by Wang and Chong, 2025); F 1s at 694.31 eV in HF gas (as given by Beach, 1985); Si 2p3/2 at 107.1 eV in SiH4 gas (our estimate from the 107.3 eV that Ozaki et al., 2016 give for Si 2p, which we take for the doublet's centre); Co 2p3/2 at 778.06 eV from the Fermi level in CoTe₂ (as given by Shelke et al., 2025).", "known_errors": "Our lab check was on faces of metals, clean and with atoms or small molecules. r²SCAN missed 19 measured shifts of the substrate's own top atoms by 0.07 eV on average, or 20% of their mean size (RPBE by 0.06 eV and PBEsol by 0.06 eV), and by 0.1 at most, and had the right sign in 15 of the 15 of 0.2 eV or more. It missed 34 binding energies by 0.20 eV on average, or 0.05% (RPBE by 0.26 eV and PBEsol by 0.27 eV), and by 0.7 at most. In a change of those from one species or surface to another it missed by 0.29 eV, or 23% of the changes' mean size. That met our own marks. It had no case like this one, with such a species on this sort of substrate, so these values' errors may be larger. The scale of Co is set in a metallic crystal, and carries over to other materials less well. On such scales r²SCAN's binding energies of gases were off from measurements by -0.1 to +0.1 eV for Sn, -1.2 to -0.3 eV for Ti, -1.1 to -0.3 eV for Cr, +0.3 to +0.4 eV for Fe and +0.2 to +0.9 eV for Co (at most 0.3%), and no other element was tested. A distance between such a line and another element's has that error too, and shifts between like compounds should be surer. On the molecules by which we chose the PAW files, r²SCAN's shifts differed on average from those of all-electron PySCF, whose whole core relaxes, by 0.05 eV for C (1%; 10 molecules; 0.03 eV in the final-state part alone), 0.03 eV for F (3%; 8 molecules; 0.01 eV in the final-state part alone), 0.18 eV for Si (7%; 6 molecules; 0.11 eV in the final-state part alone) and 0.04 eV for Co (5%; 2 molecules; 0.17 eV in the final-state part alone). In tests on Al, Cu or Ru, a line moved by 0.02 eV on average and 0.07 at most with the holes twice as far apart, at the same coverage (6 holes, in PBEsol); by 0.01 eV on average and 0.02 at most with a finer k-mesh (6 holes, in PBEsol); by 0.04 eV on average and 0.14 at most with a cutoff of 600 eV and exact projectors (6 holes, in r²SCAN). At the top of a tall species the holes' distance moved one by 0.11 eV. No thicker slab of a metal was tested. No shift of a surface species from a free molecule was checked against measurements, and such a one also has the error of the face's vacuum level. The lines are for this coverage, and include the field of the species in the other cells. In three PBEsol tests outside metals, a quarter of the coverage moved a line by 0.14 to 0.37 eV, or 14 to 27% of the species' change to the vacuum level. A line also depends on its structure: bonds 0.02 Å shorter moved one molecule's Hf 4f by 0.22 eV.", "substrate": {"about": "Its own lines are of a hole in a supercell of 81 atoms of the bulk crystal, at the slab's calculated lattice. The scales' crystals have lattices of their own, so even a pure metal's line can differ a little from the one that sets its scale.", "binding_energy_eV": {"Co 2p3/2": {"r²SCAN": 778.54, "RPBE": 778.61, "PBEsol": 778.59}, "Si 2p3/2": {"r²SCAN": 99.39, "RPBE": 99.5, "PBEsol": 99.58}}, "clean_face's_work_function_eV": {"r²SCAN": 5.29, "RPBE": 5.06, "PBEsol": 5.2}, "work_function_with_the_species_in_r²SCAN_eV": 5.72}, "lines": [{"line": "C 1s", "atom": "C1", "which_is": "C in C4F6, bonded to 2 F and C, and to Si of the surface", "atoms_like_it_with_itself": 2, "bond_lengths_ang": {"F": [1.37, 1.37], "C": [1.5], "surface Si": [1.99]}, "height_over_the_clean_face's_outermost_heavy_atom_ang": 1.9, "binding_energy_eV": {"r²SCAN": 287.99, "RPBE": 287.88, "PBEsol": 288.01}, "shifts": [{"from": "free C4F6's C bonded to 2 F and C", "eV": {"r²SCAN": -2.81, "RPBE": -2.77, "PBEsol": -2.76}, "initial-state_part_in_r²SCAN_eV": -0.29, "final-state_part_in_r²SCAN_eV": -2.52}], "in_r²SCAN": {"bader_charge_without_and_with_the_hole_e": [0.71, 0.04], "species'_gain_of_bader_electrons_with_the_hole": 0.55, "correction_for_the_hole's_images_already_included_eV": -0.03}}, {"line": "F 1s", "atom": "F2", "which_is": "F in C4F6, bonded to C", "atoms_like_it_with_itself": 4, "bond_lengths_ang": {"C": [1.37]}, "height_over_the_clean_face's_outermost_heavy_atom_ang": 2.5, "binding_energy_eV": {"r²SCAN": 685.86, "RPBE": 685.87, "PBEsol": 685.94}, "shifts": [{"from": "free C4F6's F bonded to C (the mean of 4 such atoms, at 694.78 eV in r²SCAN)", "eV": {"r²SCAN": -3.62, "RPBE": -3.64, "PBEsol": -3.62}, "initial-state_part_in_r²SCAN_eV": -1.24, "final-state_part_in_r²SCAN_eV": -2.38}], "in_r²SCAN": {"bader_charge_without_and_with_the_hole_e": [-0.66, 0.04], "species'_gain_of_bader_electrons_with_the_hole": 0.47, "range_of_the_like_atoms'_initial-state_shifts_from_this_one_eV": [0.0, 0.05], "correction_for_the_hole's_images_already_included_eV": -0.06}}, {"line": "F 1s", "atom": "F3", "which_is": "F in C4F6, bonded to C", "atoms_like_it_with_itself": 2, "bond_lengths_ang": {"C": [1.34]}, "height_over_the_clean_face's_outermost_heavy_atom_ang": 2.8, "binding_energy_eV": {"r²SCAN": 686.42, "RPBE": 686.42, "PBEsol": 686.49}, "shifts": [{"from": "free C4F6's F bonded to C (the mean of 2 such atoms, at 693.71 eV in r²SCAN)", "eV": {"r²SCAN": -2.0, "RPBE": -2.04, "PBEsol": -2.01}, "initial-state_part_in_r²SCAN_eV": 0.15, "final-state_part_in_r²SCAN_eV": -2.15}], "in_r²SCAN": {"bader_charge_without_and_with_the_hole_e": [-0.65, 0.04], "species'_gain_of_bader_electrons_with_the_hole": 0.49, "correction_for_the_hole's_images_already_included_eV": -0.08}}, {"line": "C 1s", "atom": "C4", "which_is": "C in C4F6, bonded to F and 2 C", "atoms_like_it_with_itself": 2, "bond_lengths_ang": {"F": [1.34], "C": [1.34, 1.5]}, "height_over_the_clean_face's_outermost_heavy_atom_ang": 2.4, "binding_energy_eV": {"r²SCAN": 286.17, "RPBE": 286.07, "PBEsol": 286.22}, "shifts": [{"from": "free C4F6's C bonded to 2 C and F", "eV": {"r²SCAN": -2.71, "RPBE": -2.72, "PBEsol": -2.68}, "initial-state_part_in_r²SCAN_eV": 0.04, "final-state_part_in_r²SCAN_eV": -2.75}], "in_r²SCAN": {"bader_charge_without_and_with_the_hole_e": [0.59, -0.49], "species'_gain_of_bader_electrons_with_the_hole": 0.62, "correction_for_the_hole's_images_already_included_eV": -0.03}}, {"line": "Si 2p3/2", "atom": "Si5", "which_is": "surface Si bonded to 3 Co and 3 Si, and to C of the species", "atoms_like_it_with_itself": 2, "bond_lengths_ang": {"Co": [2.29, 2.31, 2.31], "Si": [2.54, 2.57, 2.58], "species C": [1.99]}, "height_over_the_clean_face's_outermost_heavy_atom_ang": -0.1, "binding_energy_eV": {"r²SCAN": 99.01, "RPBE": 99.11, "PBEsol": 99.2}, "shifts": [{"from": "the substrate's own line", "eV": {"r²SCAN": -0.38, "RPBE": -0.38, "PBEsol": -0.37}, "initial-state_part_in_r²SCAN_eV": -0.37, "final-state_part_in_r²SCAN_eV": -0.01}], "in_r²SCAN": {"bader_charge_without_and_with_the_hole_e": [0.94, -0.1], "correction_for_the_hole's_images_already_included_eV": 0.0}}], "agreement_of_the_functionals": {"shifts_whose_sign_they_agree_on": 5, "shifts_whose_sign_they_disagree_on": 0, "their_mean_span": "0.03 eV, or 1% of the shifts' mean size"}, "clean_face's_top_atoms'_binding_energies_in_r²SCAN_eV": ["Si bonded to 3 Co and 3 Si, 0.0 Å deep: 98.54", "Si bonded to 4 Co and 3 Si, 1.4 Å deep: 99.23", "Si bonded to 4 Co, 2.9 Å deep: 99.33"], "structure": {"about": "In Å, with z along the outward normal. The atoms with lines are numbered, and the rest of the species and the slab's nearest atoms follow.", "cell_ang": [[11.259, 0.0, 0.0], [-5.629, 9.75, 0.0], [0.0, 0.0, 21.0]], "atoms": ["C1 0.00 0.00 0.00", "F2 -2.03 4.06 0.57", "F3 1.65 1.41 0.94", "C4 0.38 1.36 0.52", "Si5 -1.71 3.08 -1.97", "C -1.66 2.87 0.00", "F -2.59 1.95 0.38", "C -0.30 2.52 0.52", "F 0.38 3.60 0.94", "F 0.84 -0.91 0.57", "F -1.27 -0.34 0.38", "Si 0.16 -0.14 -1.97", "Co -3.60 4.19 -2.65", "Co -1.72 0.92 -2.80", "Co 0.19 4.20 -2.66", "Si 0.19 2.02 -3.29", "Si -1.70 5.27 -3.32", "Si -3.61 2.03 -3.36", "Si -3.57 -0.14 -2.00", "Si 2.07 3.11 -2.01", "Co 2.08 0.94 -2.67", "Co 0.17 -2.34 -2.65"]}, "run_times": ["the ground state of a slab in VASP, in PBEsol and then RPBE and then r²SCAN (91 atoms): 1,401 s on 16 vCPUs (AMD EPYC).", "a core hole of a slab in VASP, in PBEsol and then RPBE and then r²SCAN, 5 runs (91 atoms): 1,460 to 2,119 s each on 16 vCPUs (AMD EPYC, Intel Xeon)."]}